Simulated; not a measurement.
{"formula": "C18H24FeN14O6", "space_group": "R-3", "property": "Mössbauer parameters", "of": {"nucleus": "57Fe"}, "method": {"name": "r²SCAN+rVV10", "program": "dft", "known_error": "In our tests its isomer shifts missed 37 measured ones by 0.07 mm/s on average, and its splittings were typically a quarter off, but far more in FeSi, FeP and FeSe and where d orbitals are nearly degenerate."}, "notes": ["The parameters are for atoms at rest. Velocities are for the γ ray of 14.41 keV. The splitting has the sign of eQVzz, for the excited level's tabulated quadrupole moment Q of +160 mb (Stone, IAEA, INDC(NDS)-0833, 2021).", "The isomer shift is against α-iron, at room temperature, from the density at the nucleus by a straight line that is fitted to the measured shifts of 37 sites."], "caution": "The crystal's structure or ground state is in some doubt; see the notes after the results.", "values": {"sites": {"Fe": {"isomer_shift_mm_per_s": 0.44, "quadrupole_splitting_mm_per_s": -0.13, "Vzz_1e21_V_per_m2": -0.81, "asymmetry": 0, "Vzz_axis": "along c"}}}, "structure": {"cell": {"a": 12.077, "c": 13.932}, "sites": [["Fe", "3a", 0, 0, 0], ["C", "18f", 0.0047, 0.1623, 0.17], ["C", "18f", 0.0455, 0.4267, 0.8584], ["C", "18f", 0.06, 0.5041, 0.7135], ["O", "18f", 0.0484, 0.9291, 0.3937], ["N", "6c", 0, 0, 0.3936], ["N", "18f", 0.0228, 0.5756, 0.2205], ["N", "18f", 0.045, 0.1537, 0.079], ["H", "18f", -0.0005, 0.3728, 0.922], ["H", "18f", 0.0312, 0.5182, 0.6436], ["H", "18f", 0.0531, 0.9212, 0.7869], ["H", "18f", 0.0361, 0.8223, 0.5639]], "relaxed_in": "r²SCAN+rVV10", "starting_structure": "a measured one from the Crystallography Open Database"}, "ground_state": {"method": "r²SCAN+rVV10", "program": "dft", "energy_above_hull_meV_per_atom": 291, "magnetic_order": "none"}, "notes_on_the_results": {"notes": ["By Löwdin's projections, Fe's d orbitals hold 6.66 electrons, and dxy + dx²−y² − (dxz + dyz)/2 − dz² is −0.08, with z along the axis of Vzz. These counts move charge from anions to cations, so they compare only between sites with like neighbours, and to about 0.03 electron. A positive imbalance makes Vzz more positive, but uneven p orbitals, which aren't counted, often outweigh it.", "The remaining notes are on the crystal's structure and ground state.", "Its volume ends 10% smaller than in the measured structure from which it began. The calculation leaves out thermal and zero-point expansion.", "An atom of Fe has a shortest bond of 1.99 Å, against 2.20 in the starting structure. So it may have ended in a lower spin state than the real crystal's, and then the structure, moments and gap aren't the real one's.", "In our tests on crystals of molecules, so narrow a gap in r²SCAN+rVV10 was typically 40 to 50% narrower than HSE06's."]}, "run_times": {"this_property": ["r²SCAN+rVV10 single point with electric field gradients (63 atoms, 81 k-points): 12 s on 16 vCPUs (AMD EPYC).", "r²SCAN+rVV10 single point (63 atoms, 81 k-points): 24 s on 16 vCPUs (AMD EPYC).", "Together these used 9.6 vCPU-minutes."]}}